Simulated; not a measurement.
{"step": "(CH3)3CNH2* → CH3C(CH2)(CH3)NH2* + H*", "face": "Mo(110)", "about": "Part of a network of reactions for the thermal atomic layer deposition of Mo on itself. The slab was cut from the crystal at rev-vdW-DF2's lattice (a = 3.149 Å), and is 6.7 Å thick, with its lowest 50% of atoms held. In rev-vdW-DF2's tests of this slab with Cl, CO and an adatom, a finer k-mesh than the energies' moved an energy of adsorption by up to 0.03 eV (1.5%), a wider cell (where the site was the same) by 0.02 eV (0.8%), and more held layers by 0.02 eV (0.9%), where the percentages are of those energies' mean size. ", "method": "Plane-wave PAW DFT in our DFT code. rev-vdW-DF2 made the structures and vibrations, from starts that learned potentials proposed, and r²SCAN+rVV10, optB88-vdW and RPBE are single points on those structures. optB88-vdW is close kin to rev-vdW-DF2, so their agreement shows little, and RPBE has no dispersion, so it binds large fragments too weakly. A star marks what is adsorbed. Each fragment is alone in its cell on a clean face, where a film that grows is crowded and rough. Energies are electronic, with no zero-point energy unless they say so. The slab is Mo64, with its lowest 32 atoms held, in a cell of 1.12 nm² by 25 Å, with a dipole correction. Its k-mesh is 2×2 shifted for structures and 3×3 for energies, which are extrapolated from a Gaussian smearing of 0.2 eV. Each energy had a search for lower electronic states. rev-vdW-DF2's also tested for a magnet, and the other methods have spin only where it found one. Wavenumbers are with the slab held still, so by the reduced mass the stretch of a bond to one of its atoms is too low, by up to about half where that atom is much the lighter. Reactants and products are each at their lowest found, and apart, from runs that aren't among those timed here. Free molecules and solids were relaxed in rev-vdW-DF2 too, in cells and meshes of their own, and each method has one cutoff for them and the slab. Atoms count as bonded within 1.22 times the sum of their covalent radii plus 0.1 Å, and hollows of different stacking aren't told apart.", "search": "The learned potential PET-MAD began 18 scans and 40 guesses with the bonds half made, and refined the lowest, which it also tried at 24 other places. Another learned potential climbed from 32 copies of the lowest tops. DFT tried 4 of the lowest paths, and a lower one may exist. Moves between sites and conformers are taken to be faster than the step. One calculator jumped between all these structures, which is the likely cause of any warning on its trajectory's energy.", "known_errors": ["Against 15 barriers of small molecules on Ru, Rh, Ir and NiAl, derived from measurements (three are those of functionals that match molecular beams, one of them RPBE), the mean absolute error was 0.41 eV (46% of the mean size) in rev-vdW-DF2, 0.50 (55%) in r²SCAN+rVV10, 0.35 (39%) in optB88-vdW and 0.16 (18%) in RPBE. On average rev-vdW-DF2 put the 7 from the gas 0.56 eV (77%) too low, the 5 splittings on the surface 0.29 eV (31%) too low and the 3 recombinations 0.28 eV (22%) too high. In rev-vdW-DF2, 29 differences between them of over 0.2 eV (0.87 on average) were 58% off, and 86% had the right sign. So rev-vdW-DF2 missed our pass mark (0.2 eV and 25%, with differences under 50% off and 85% right in sign). RPBE met it. Trends between faces are barely tested. No measured case had a halogen, a precursor or a large ligand, or was on Mo or a silicide.", "A random 162 steps were searched again on PET-MAD alone, about three times as hard and from another seed. In rev-vdW-DF2 its top was over 0.1 eV lower (about 14% of a typical barrier) in 24, and that much higher in 11. Only 10 of the lower ones were converged saddles that lead to the products, and those were at most 0.5 eV lower.", "As a test of the program alone, VASP made r²SCAN+rVV10 single points on the same structures for 1099 steps of smaller fragments without spin. Its barriers differed from our DFT code's by a mean 0.004 eV (0.6% of their mean size), and by at most 0.03."], "outcome": "The top is a saddle that was converged on DFT's forces, with a negative curvature along its mode. DFT relaxations from its two sides gave the structures before and after it. Those could stop at 0.05 eV/Å, so either may be a shelf and no true minimum.", "top_above_the_reactants_eV": {"rev-vdW-DF2": 0.64, "r²SCAN+rVV10": 0.66, "optB88-vdW": 0.72, "RPBE": 0.87, "range": "0.23 eV, 32% of their mean size (0.08 eV without RPBE)"}, "top_above_the_free_molecule_eV": {"rev-vdW-DF2": -0.7, "r²SCAN+rVV10": -0.83, "optB88-vdW": -0.68, "RPBE": 0.5, "range": "1.33 eV, 196% of their mean size (0.15 eV without RPBE)", "signs": "differ, but only by RPBE's"}, "reaction_energy_eV": {"rev-vdW-DF2": -0.56, "r²SCAN+rVV10": -0.65, "optB88-vdW": -0.47, "RPBE": -0.25, "range": "0.40 eV, 83% of their mean size (0.18 eV without RPBE)", "signs": "agree"}, "rates": {"about": "By transition-state theory, at kT/h over the highest in free energy of the top and the two sides, with no tunnelling, diffusion or count of equivalent paths. Where two fragments meet, a constant is per site, and is to be multiplied by both coverages. The adsorbate's atoms vibrate harmonically on a rigid slab, with imaginary modes and those under 50 cm⁻¹ raised to that, which understates the entropy of what is loosely bound.", "°C": [200, 300, 400], "forward": {"rev-vdW-DF2_zero_point_change_to_the_top_eV": -0.17, "rev-vdW-DF2_prefactor_over_the_top_at_300_°C_per_s": "8.8e+11", "log10_rate_constant_per_s": {"rev-vdW-DF2": [6.9, 7.8, 8.5], "r²SCAN+rVV10": [6.7, 7.7, 8.3], "optB88-vdW": [6.0, 7.1, 7.9], "RPBE": [4.5, 5.8, 6.8], "range": [2.4, 2.0, 1.7], "range_without_RPBE": [0.9, 0.7, 0.6]}}, "backward": {"rev-vdW-DF2_zero_point_change_to_the_top_eV": -0.02, "rev-vdW-DF2_prefactor_over_the_top_at_300_°C_per_s": "1.3e+13", "log10_rate_constant_per_s": {"rev-vdW-DF2": [0.4, 2.7, 4.3], "r²SCAN+rVV10": [-0.7, 1.8, 3.5], "optB88-vdW": [0.5, 2.8, 4.4], "RPBE": [1.4, 3.5, 5.0], "range": [2.1, 1.7, 1.5], "range_without_RPBE": [1.2, 1.0, 0.9]}}, "from_the_gas": {"about": "Of an ideal gas that is trapped at every collision, and then either leaves or takes this step, on 15 sites a nm².", "collisions_per_site_and_s_at_10_Pa": [9400.0, 8600.0, 7900.0], "log10_chance_per_collision": {"rev-vdW-DF2": [0.0, 0.0, 0.0], "r²SCAN+rVV10": [0.0, 0.0, 0.0], "optB88-vdW": [0.0, 0.0, 0.0], "RPBE": [-9.3, -8.4, -7.8], "range": [9.3, 8.4, 7.8], "range_without_RPBE": [0.0, 0.0, 0.0]}}}, "in_rev-vdW-DF2": {"apart": {"(CH3)3CNH2*": "N to 1 Mo", "CH3C(CH2)(CH3)NH2*": "C to 2 Mo; H to 1 Mo; N to 1 Mo", "H*": "H to 3 Mo"}, "along_the_path": {"before": {"eV_against_the_top_on_the_structures_mesh": -0.6, "parting_C6–H8_Å": 1.11, "bonded": "N to 1 Mo"}, "top": {"eV_against_the_top_on_the_structures_mesh": 0.0, "parting_C6–H8_Å": 1.54, "bonded": "C to 1 Mo; H to 2 Mo; N to 1 Mo"}, "after": {"eV_against_the_top_on_the_structures_mesh": -0.98, "parting_C6–H8_Å": 2.92, "bonded": "C to 2 Mo; H to 1 Mo; H to 3 Mo; N to 1 Mo"}}, "at_the_top": {"bonds_to_the_slab_Å": {"C6–Mo(s)": [2.4], "H8–Mo(s)": [1.83, 2.13], "N14–Mo(s)": [2.3]}, "own_bonds_Å": {"C1–C5": 1.54, "C5–C6": 1.53, "C5–C10": 1.52, "C5–N14": 1.51}, "bader_charge_e": -0.35, "bader_charges_e": {"C1": 0.02, "C5": 0.32, "C6": -0.23, "C10": 0.0, "N14": -1.02}, "work_function_eV": {"clean": 4.84, "with_it": 3.79}, "d_band_centre_of_the_bonded_atoms_when_clean_eV": -0.21, "largest_move_of_a_slab_atom_Å": 0.13, "wavenumbers_cm-1": "1059i 65 83 97 153 200 201 240 285 342 369 407 450 478 527 535 739 767 879 900 924 963 991 1044 1064 1089 1159 1215 1291 1342 1362 1373 1408 1423 1443 1449 1558 1595 2819 2878 2932 2955 2987 2997 3014 3019 3291 3359", "structure_Å": "C1 0.00 0.00 4.60; H2 -0.81 -0.41 5.22; H3 0.95 -0.18 5.12; H4 -0.15 1.09 4.51; C5 0.00 -0.66 3.21; C6 -1.32 -0.37 2.51; H7 -1.52 0.72 2.49; H8 -1.44 -1.47 1.43; H9 -2.15 -0.83 3.05; C10 0.25 -2.16 3.36; H11 0.35 -2.66 2.38; H12 -0.58 -2.64 3.90; H13 1.18 -2.36 3.91; N14 1.12 -0.07 2.40; H15 1.15 0.95 2.56; H16 2.02 -0.42 2.76; Mo(s) -1.50 -0.18 0.12; Mo(s) -0.56 -2.76 -0.02; Mo(s) 1.28 -0.17 0.11"}}, "notes": ["No barrier was sought between the gas and its adsorbed state."], "run_times": ["a search for a fragment's poses with the learned potential PET-MAD (80 atoms): 191 s on 16 vCPUs (AMD EPYC).", "a search for a step's saddles with the learned potential PET-MAD (80 atoms): 791 s on 16 vCPUs (AMD EPYC).", "rev-vdW-DF2 search for a saddle and its ends in our DFT code, with the learned potential PET-MAD choosing the steps, 2 runs (80 atoms): 771 to 1,002 s each on 16 vCPUs (AMD EPYC).", "rev-vdW-DF2 relaxation of a slab in our DFT code (64 atoms): 29 s on 16 vCPUs (AMD EPYC).", "rev-vdW-DF2 single point on a slab in our DFT code, with a search for lower electronic states, 3 runs (64 to 80 atoms): 20 to 425 s each on 16 vCPUs (AMD EPYC).", "r²SCAN+rVV10 single point on a slab in our DFT code, with a search for lower electronic states, 2 runs (64 to 80 atoms): 166 to 213 s each on 16 vCPUs (AMD EPYC).", "optB88-vdW single point on a slab in our DFT code, with a search for lower electronic states, 2 runs (64 to 80 atoms): 41 to 60 s each on 16 vCPUs (AMD EPYC).", "RPBE single point on a slab in our DFT code, with a search for lower electronic states, 2 runs (64 to 80 atoms): 45 to 52 s each on 16 vCPUs (AMD EPYC).", "searches for saddles and their ends with a learned potential, and not DFT (80 atoms): 6 s on one shared H100.", "rev-vdW-DF2 force constants of an adsorbate by finite differences in our DFT code, 3 runs (80 atoms): 574 to 813 s each on 16 vCPUs (AMD EPYC)."]}